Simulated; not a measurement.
{"formula": "Y(SeO3)F", "space_group": "P2_1/c", "property": "electronic permittivity and Born charges", "method": {"name": "HSE06 perturbation theory, with the ions held, on the structure from r²SCAN", "program": "dft", "known_error": "In our tests of HSE06 on 19 crystals without moments, the electronic permittivity was typically 2% from the measured one, and at worst 35% too low."}, "notes": ["The indices and the reflectance, at normal incidence, hold well below the gap and above the vibrations, and the polarisability is by Clausius and Mossotti's relation. A single permittivity is a mean over directions, and the single index and the reflectance follow from the mean electronic permittivity. The principal indices are listed lowest first, and the birefringence is their spread.", "Tensors have x along a and y in the plane of a and b, and a Born tensor is that of the atom at its site's listed position, with a row for each direction of the field. An element's sites are numbered in the structure's order.", "The structure's stability wasn't tested in HSE06.", "The remaining notes are on the crystal's structure and ground state.", "The gap in r²SCAN is typically 20 to 30% too narrow, by our tests."], "structure": {"cell": {"a": 6.589, "b": 6.911, "c": 7.193, "beta": 98.97}, "sites": [["Y", "4e", 0.1407, 0.1399, 0.324], ["Se", "4e", 0.3522, 0.6181, 0.2893], ["O", "4e", 0.1761, 0.032, 0.6495], ["O", "4e", 0.1781, 0.6957, 0.7804], ["O", "4e", 0.488, 0.1848, 0.3602], ["F", "4e", 0.166, 0.1167, 0.0241]], "relaxed_in": "r²SCAN", "starting_structure": "a calculated one from the Materials Project"}, "values": {"electronic_permittivity": 3.23, "refractive_index": 1.8, "principal_refractive_indices": [1.721, 1.797, 1.872], "birefringence": 0.151, "reflectance_below_the_gap": 0.081, "electronic_polarisability_Å3_per_formula_unit": 8.24, "electronic_permittivity_tensor": [[3.49, 0, -0.08], [0, 3.23, 0], [-0.08, 0, 2.97]], "born_charges_e": [{"site": "Y", "mean": 4.02, "tensor": [[4.39, 0.02, 0.06], [0.06, 3.9, -0.23], [-0.23, 0.23, 3.76]]}, {"site": "Se", "mean": 2.91, "tensor": [[3.46, 0.11, -0.41], [0.26, 2.89, 0.27], [-0.2, 0.32, 2.38]]}, {"site": "O1", "mean": -1.92, "tensor": [[-1.97, 0.17, -0.47], [0.67, -1.93, 0.73], [-0.31, 0.29, -1.86]]}, {"site": "O2", "mean": -1.8, "tensor": [[-2.08, -0.61, -0.28], [-0.69, -2.39, 0.04], [0.12, 0.44, -0.93]]}, {"site": "O3", "mean": -1.79, "tensor": [[-2.8, 0.36, 0.92], [0.2, -1.12, -0.32], [0.35, -0.28, -1.44]]}, {"site": "F", "mean": -1.42, "tensor": [[-0.99, 0.04, 0.19], [0.07, -1.35, 0.25], [0.28, 0.12, -1.91]]}]}, "ground_state": {"method": "r²SCAN", "program": "dft", "energy_above_hull_meV_per_atom": 3, "magnetic_order": "none"}, "run_times": {"this_property": ["HSE06 single point (24 atoms, 12 k-points): 25 s on 16 vCPUs (AMD EPYC).", "HSE06 DFPT permittivity and Born charges with their ground state (24 atoms, 12 k-points): 8.2 min on 16 vCPUs (AMD EPYC).", "Together these used 2.3 vCPU-hours."]}}